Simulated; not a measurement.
{"step": "cyclo[CH(O)CHCHCHCHCH]* → C6H6* + O*", "abbreviations": {"C6H6": "benzene, C6H6"}, "face": "Rh(211)", "about": "Part of a network of reactions for the thermal atomic layer deposition of Rh on itself. The slab was cut from the crystal at rev-vdW-DF2's lattice (a = 3.811 Å), and is 8.4 Å thick, with its lowest 50% of atoms held. It has (111) terraces three atoms wide, between (100) steps. In rev-vdW-DF2's tests of this slab with Cl, CO and an adatom, a finer k-mesh than the energies' moved an energy of adsorption by up to 0.02 eV (1.3%), a wider cell (where the site was the same) by 0.006 eV (0.4%), and more held layers by 0.03 eV (1.7%), where the percentages are of those energies' mean size. The clean slab has no moment in rev-vdW-DF2, but r²SCAN+rVV10 has a magnetic state that is 2 meV an atom lower, which isn't used.", "method": "Plane-wave PAW DFT in our DFT code. rev-vdW-DF2 made the structures and vibrations, from starts that learned potentials proposed, and r²SCAN+rVV10, optB88-vdW and RPBE are single points on those structures. optB88-vdW is close kin to rev-vdW-DF2, so their agreement shows little, and RPBE has no dispersion, so it binds large fragments too weakly. A star marks what is adsorbed. Each fragment is alone in its cell on a clean face, where a film that grows is crowded and rough. Energies are electronic, with no zero-point energy unless they say so. The slab is Rh72, with its lowest 36 atoms held, in a cell of 1.07 nm² by 25 Å, with a dipole correction. Its k-mesh is 2×2 shifted for structures and 3×3 for energies, which are extrapolated from a Gaussian smearing of 0.2 eV. Each energy had a search for lower electronic states. rev-vdW-DF2's also tested for a magnet, and the other methods have spin only where it found one. Wavenumbers are with the slab held still, so by the reduced mass the stretch of a bond to one of its atoms is too low, by up to about half where that atom is much the lighter. Reactants and products are each at their lowest found, and apart, from runs that aren't among those timed here. Atoms count as bonded within 1.22 times the sum of their covalent radii plus 0.1 Å, and hollows of different stacking aren't told apart.", "search": "The learned potential PET-MAD began 18 scans and 40 guesses with the bonds half made, and refined the lowest, which it also tried at 24 other places. Another learned potential climbed from 32 copies of the lowest tops. DFT tried 4 of the lowest paths, and a lower one may exist. Moves between sites and conformers are taken to be faster than the step. One calculator jumped between all these structures, which is the likely cause of any warning on its trajectory's energy.", "known_errors": ["Against 15 barriers of small molecules on Ru, Rh, Ir and NiAl, derived from measurements (three are those of functionals that match molecular beams, one of them RPBE), the mean absolute error was 0.41 eV (46% of the mean size) in rev-vdW-DF2, 0.50 (55%) in r²SCAN+rVV10, 0.35 (39%) in optB88-vdW and 0.16 (18%) in RPBE. On average rev-vdW-DF2 put the 7 from the gas 0.56 eV (77%) too low, the 5 splittings on the surface 0.29 eV (31%) too low and the 3 recombinations 0.28 eV (22%) too high. In rev-vdW-DF2, 29 differences between them of over 0.2 eV (0.87 on average) were 58% off, and 86% had the right sign. So rev-vdW-DF2 missed our pass mark (0.2 eV and 25%, with differences under 50% off and 85% right in sign). RPBE met it. Trends between faces are barely tested. No measured case had a halogen, a precursor or a large ligand, or was on Mo or a silicide.", "A random 162 steps were searched again on PET-MAD alone, about three times as hard and from another seed. In rev-vdW-DF2 its top was over 0.1 eV lower (about 14% of a typical barrier) in 24, and that much higher in 11. Only 10 of the lower ones were converged saddles that lead to the products, and those were at most 0.5 eV lower.", "As a test of the program alone, VASP made r²SCAN+rVV10 single points on the same structures for 1099 steps of smaller fragments without spin. Its barriers differed from our DFT code's by a mean 0.004 eV (0.6% of their mean size), and by at most 0.03."], "outcome": "The top is a saddle that was converged on DFT's forces, with a negative curvature along its mode. DFT relaxations from its two sides gave the structures before and after it. Those could stop at 0.05 eV/Å, so either may be a shelf and no true minimum.", "top_above_the_reactants_eV": {"rev-vdW-DF2": 0.63, "r²SCAN+rVV10": 0.65, "optB88-vdW": 0.61, "RPBE": 0.69, "range": "0.08 eV, 12% of their mean size (0.04 eV without RPBE)"}, "reaction_energy_eV": {"rev-vdW-DF2": -1.13, "r²SCAN+rVV10": -1.18, "optB88-vdW": -1.14, "RPBE": -1.25, "range": "0.12 eV, 10% of their mean size (0.05 eV without RPBE)", "signs": "agree"}, "rates": {"about": "By transition-state theory, at kT/h over the highest in free energy of the top and the two sides, with no tunnelling, diffusion or count of equivalent paths. Where two fragments meet, a constant is per site, and is to be multiplied by both coverages. The adsorbate's atoms vibrate harmonically on a rigid slab, with imaginary modes and those under 50 cm⁻¹ raised to that, which understates the entropy of what is loosely bound.", "°C": [200, 300, 400], "forward": {"rev-vdW-DF2_zero_point_change_to_the_top_eV": -0.04, "rev-vdW-DF2_prefactor_over_the_top_at_300_°C_per_s": "1.0e+13", "log10_rate_constant_per_s": {"rev-vdW-DF2": [6.7, 7.8, 8.7], "r²SCAN+rVV10": [6.4, 7.6, 8.5], "optB88-vdW": [6.9, 8.0, 8.8], "RPBE": [6.0, 7.3, 8.2], "range": [0.9, 0.7, 0.6], "range_without_RPBE": [0.5, 0.4, 0.3]}}, "backward": {"rev-vdW-DF2_zero_point_change_to_the_top_eV": -0.03, "rev-vdW-DF2_prefactor_over_the_top_at_300_°C_per_s": "2.8e+12", "log10_rate_constant_per_s": {"rev-vdW-DF2": [-6.0, -2.8, -0.5], "r²SCAN+rVV10": [-6.8, -3.5, -1.1], "optB88-vdW": [-5.9, -2.7, -0.4], "RPBE": [-8.0, -4.4, -1.9], "range": [2.1, 1.7, 1.5], "range_without_RPBE": [0.9, 0.8, 0.7]}}}, "in_rev-vdW-DF2": {"apart": {"cyclo[CH(O)CHCHCHCHCH]*": "O to 1 Rh; C to 1 Rh (×5)", "C6H6*": "C to 1 Rh (×6)", "O*": "O to 2 Rh"}, "along_the_path": {"before": {"eV_against_the_top_on_the_structures_mesh": -0.28, "parting_O1–C2_Å": 1.47, "bonded": "O to 3 Rh; C to 1 Rh (×5)"}, "top": {"eV_against_the_top_on_the_structures_mesh": 0.0, "parting_O1–C2_Å": 1.85, "bonded": "O to 3 Rh; C to 1 Rh (×5)"}, "after": {"eV_against_the_top_on_the_structures_mesh": -1.36, "parting_O1–C2_Å": 2.92, "bonded": "O to 3 Rh; C to 1 Rh (×6)"}}, "at_the_top": {"bonds_to_the_slab_Å": {"O1–Rh(s)": [2.04, 2.08, 2.11], "C4–Rh(s)": [2.22], "C6–Rh(s)": [2.23], "C8–Rh(s)": [2.15], "C10–Rh(s)": [2.2], "C12–Rh(s)": [2.18]}, "own_bonds_Å": {"C2–C4": 1.46, "C4–C6": 1.44, "C6–C8": 1.46, "C8–C10": 1.43, "C2–C12": 1.46, "C10–C12": 1.45}, "bader_charge_e": -0.69, "bader_charges_e": {"O1": -0.79, "C2": 0.14, "C4": -0.07, "C6": -0.08, "C8": -0.08, "C10": -0.07, "C12": -0.08}, "work_function_eV": {"clean": 5.15, "with_it": 4.29}, "d_band_centre_of_the_bonded_atoms_when_clean_eV": -1.7, "largest_move_of_a_slab_atom_Å": 0.26, "wavenumbers_cm-1": "433i 104 136 153 265 302 328 350 373 423 488 538 557 622 764 807 820 846 856 888 928 935 969 1033 1080 1113 1127 1289 1297 1360 1367 1394 1422 3028 3041 3045 3053 3063 3075", "structure_Å": "O1 0.00 0.00 1.05; C2 -1.25 0.70 2.22; H3 -0.88 0.06 3.03; C4 -2.57 0.36 1.68; H5 -2.91 -0.67 1.79; C6 -3.56 1.39 1.58; H7 -4.61 1.10 1.62; C8 -3.23 2.78 1.90; H9 -4.04 3.42 2.27; C10 -1.87 3.13 2.13; H11 -1.62 4.11 2.56; C12 -0.84 2.10 2.18; H13 0.08 2.36 2.71; Rh(s) -0.66 -0.79 -0.71; Rh(s) -0.29 1.86 0.09; Rh(s) 1.81 0.05 0.03; Rh(s) -2.80 0.90 -0.47; Rh(s) -2.43 3.52 0.05"}}, "run_times": ["a search for a fragment's poses with the learned potential PET-MAD (85 atoms): 1,005 s on 16 vCPUs (Intel Xeon).", "a search for a step's saddles with the learned potential PET-MAD (85 atoms): 867 s on 16 vCPUs (AMD EPYC).", "rev-vdW-DF2 search for a saddle and its ends in our DFT code, with the learned potential PET-MAD choosing the steps, 2 runs (85 atoms): 1,645 to 2,619 s each on 16 vCPUs (Intel Xeon).", "rev-vdW-DF2 relaxation of a slab in our DFT code (72 atoms): 34 s on 16 vCPUs (AMD EPYC).", "rev-vdW-DF2 single point on a slab in our DFT code, with a search for lower electronic states, 3 runs (72 to 85 atoms): 25 to 363 s each on 16 vCPUs (AMD EPYC).", "r²SCAN+rVV10 single point on a slab in our DFT code, with a search for lower electronic states, 2 runs (72 to 85 atoms): 122 to 396 s each on 16 vCPUs (AMD EPYC, Intel Xeon).", "optB88-vdW single point on a slab in our DFT code, with a search for lower electronic states, 2 runs (72 to 85 atoms): 38 to 115 s each on 16 vCPUs (AMD EPYC, Intel Xeon).", "RPBE single point on a slab in our DFT code, with a search for lower electronic states, 2 runs (72 to 85 atoms): 29 to 69 s each on 16 vCPUs (AMD EPYC, Intel Xeon).", "searches for saddles and their ends with a learned potential, and not DFT (85 atoms): 19 s on one shared H100.", "rev-vdW-DF2 force constants of an adsorbate by finite differences in our DFT code, 3 runs (85 atoms): 587 to 744 s each on 16 vCPUs (AMD EPYC, Intel Xeon)."]}